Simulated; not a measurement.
{"series": "Permittivity and gap: perovskite AGeO₃, stress-free", "what_changes": "A", "about": "These values are gathered from the members' own records, and the series may have further members that aren't given here. A pair of members is compared in the methods that have both. The methods disagree on it if two put it in opposite orders, each by more than any stated margin, and it's otherwise too close to tell if one is within that margin. Signs are counted likewise. A percentage is null where the mean size is within the margin. Agreement between methods doesn't show that they're right.", "quantities": [{"quantity": "1000 over the mean static permittivity", "methods_and_checks": ["DFT in VASP at 0 K, in small ordered cells, from structures that the learned potential PET-MAD proposed. Each functional has its own relaxations. A ferroelectric cell's permittivity is that of one frozen domain. So a dopant or strain that makes it more polar can lower it here, and yet raise it at room temperature, by bringing the Curie point nearer. No such permittivity has a check against measurements. Of the checks against measurements that bear on such cells, r²SCAN+rVV10 passed 2 and missed none, as the members' records say."], "members": [{"member": "Ca", "r²SCAN+rVV10": 56.4, "PBEsol": 51.2, "LDA": 57.0}, {"member": "Sr", "note": "Its own record lists a doubt.", "r²SCAN+rVV10": 50.2, "PBEsol": 44.5, "LDA": 49.9}], "agreement": {"margin": 0.6, "all methods": {"on_each_member's_sign": {"agree": 2, "disagree": 0}, "on_each_pair's_order": {"agree": 1, "disagree": 0}}, "PBEsol against r²SCAN+rVV10": {"on_each_member's_sign": {"agree": 2, "disagree": 0}, "on_each_pair's_order": {"agree": 1, "disagree": 0}, "mean_difference": -5.45, "mean_absolute_difference_as_percent_of_the_mean_size": 10.2, "mean_absolute_difference_in_changes_between_members_as_percent_of_their_mean_size": 8.1}, "LDA against r²SCAN+rVV10": {"on_each_member's_sign": {"agree": 2, "disagree": 0}, "on_each_pair's_order": {"agree": 1, "disagree": 0}, "mean_difference": 0.15, "mean_absolute_difference_as_percent_of_the_mean_size": 0.8, "mean_absolute_difference_in_changes_between_members_as_percent_of_their_mean_size": 14.5}}}, {"quantity": "the permittivity between fields of ±1 MV/cm along the most polarisable axis", "methods_and_checks": ["DFT in VASP at 0 K, in small ordered cells, from structures that the learned potential PET-MAD proposed. Each functional has its own relaxations. For such cells it has no check against measurements."], "members": [{"member": "Ca", "r²SCAN+rVV10": 17.8, "PBEsol": 20.0, "LDA": 17.9}, {"member": "Sr", "note": "Its own record lists a doubt.", "r²SCAN+rVV10": 20.1, "PBEsol": 23.4, "LDA": 20.4}], "agreement": {"margin": 0.6, "all methods": {"on_each_member's_sign": {"agree": 2, "disagree": 0}, "on_each_pair's_order": {"agree": 1, "disagree": 0}}, "PBEsol against r²SCAN+rVV10": {"on_each_member's_sign": {"agree": 2, "disagree": 0}, "on_each_pair's_order": {"agree": 1, "disagree": 0}, "mean_difference": 2.75, "mean_absolute_difference_as_percent_of_the_mean_size": 14.5, "mean_absolute_difference_in_changes_between_members_as_percent_of_their_mean_size": 47.8}, "LDA against r²SCAN+rVV10": {"on_each_member's_sign": {"agree": 2, "disagree": 0}, "on_each_pair's_order": {"agree": 1, "disagree": 0}, "mean_difference": 0.2, "mean_absolute_difference_as_percent_of_the_mean_size": 1.1, "mean_absolute_difference_in_changes_between_members_as_percent_of_their_mean_size": 8.7}}}, {"quantity": "the gap, in eV", "methods_and_checks": ["DFT in VASP at 0 K, in small ordered cells, from structures that the learned potential PET-MAD proposed. Each functional has its own relaxations, but for the hybrids and any G₀W₀, which are on the r²SCAN+rVV10 structures. Of the checks against measurements that bear on such cells, HSE06 passed 1 and missed none, as the members' records say."], "members": [{"member": "Ca", "r²SCAN+rVV10": 2.92, "PBEsol": 2.36, "LDA": 2.66, "HSE06": 3.99, "dielectric-dependent hybrid": 4.48}, {"member": "Sr", "note": "Its own record lists a doubt.", "r²SCAN+rVV10": 0.96, "PBEsol": 0.71, "LDA": 0.9, "HSE06": 2.1, "dielectric-dependent hybrid": 2.38, "G₀W₀": 2.37}], "agreement": {"margin": 0.02, "all methods": {"on_each_member's_sign": {"agree": 2, "disagree": 0}, "on_each_pair's_order": {"agree": 1, "disagree": 0}}, "PBEsol against r²SCAN+rVV10": {"on_each_member's_sign": {"agree": 2, "disagree": 0}, "on_each_pair's_order": {"agree": 1, "disagree": 0}, "mean_difference": -0.405, "mean_absolute_difference_as_percent_of_the_mean_size": 20.9, "mean_absolute_difference_in_changes_between_members_as_percent_of_their_mean_size": 15.8}, "LDA against r²SCAN+rVV10": {"on_each_member's_sign": {"agree": 2, "disagree": 0}, "on_each_pair's_order": {"agree": 1, "disagree": 0}, "mean_difference": -0.16, "mean_absolute_difference_as_percent_of_the_mean_size": 8.2, "mean_absolute_difference_in_changes_between_members_as_percent_of_their_mean_size": 10.2}, "HSE06 against r²SCAN+rVV10": {"on_each_member's_sign": {"agree": 2, "disagree": 0}, "on_each_pair's_order": {"agree": 1, "disagree": 0}, "mean_difference": 1.11, "mean_absolute_difference_as_percent_of_the_mean_size": 57.0, "mean_absolute_difference_in_changes_between_members_as_percent_of_their_mean_size": 3.6}, "dielectric-dependent hybrid against r²SCAN+rVV10": {"on_each_member's_sign": {"agree": 2, "disagree": 0}, "on_each_pair's_order": {"agree": 1, "disagree": 0}, "mean_difference": 1.49, "mean_absolute_difference_as_percent_of_the_mean_size": 76.8, "mean_absolute_difference_in_changes_between_members_as_percent_of_their_mean_size": 7.1}}}]}